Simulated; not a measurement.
{"formula": "Ca3LaP2N", "space_group": "Immm", "property": "Seebeck coefficient against doping and temperature", "of": {"carriers": "holes"}, "method": {"name": "Boltzmann equation at a constant relaxation time, on r²SCAN's bands with spin–orbit coupling", "program": "The DFT code and BoltzTraP2 26.3.1", "known_error": "In our tests on 18 doped crystals with gaps under 1 eV in r²SCAN, it missed 76 measured coefficients by 24 μV/K in the median, and nine in ten by under 100."}, "notes": ["BoltzTraP2 interpolated the bands from 322 k-points that symmetry leaves distinct, and misses further points near the edges by about 1 meV.", "Each mass is that of one parabolic band with as many holes and the same conductivity or Seebeck coefficient. Those are of the holes alone, and count the undoped crystal's own among them.", "While one sign of carrier conducts, the coefficient depends on how the relaxation time changes with energy, and not on its length. The second set of values has scattering in proportion to the density of states, which in doped crystals missed measurements by more, nearly always falling short, and sometimes had the wrong sign.", "The highest power factor is sought among the dopings of 10¹⁷ to 10²¹ per cm³ that give the coefficient the carriers' own sign, and leave the Fermi level within 0.5 eV of the gap.", "Doping only moves the Fermi level in the static crystal's bands, which is crude at 10²¹ per cm³. Phonon drag and polarons are left out, and whether the crystal can be so doped or so heated isn't calculated."], "caution": "Some of these results are doubtful; see the notes after them.", "values": {"net_doping_per_cm3": [1e+18, 1e+19, 1e+20, 1e+21], "seebeck_coefficient_microvolt_per_K": {"300 K": [557, 360, 174, 52], "600 K": [645, 448, 253, 85], "900 K": [506, 490, 295, 108]}, "seebeck_coefficient_with_scattering_by_density_of_states_microvolt_per_K": {"300 K": [498, 304, 136, 52], "600 K": [601, 405, 217, 94], "900 K": [93, 455, 274, 114]}, "seebeck_coefficient_by_axis_microvolt_per_K": {"a": {"300 K": [525, 328, 139, -18], "600 K": [584, 388, 191, 1], "900 K": [-303, 390, 227, 59]}, "b": {"300 K": [561, 364, 177, 54], "600 K": [649, 452, 257, 86], "900 K": [648, 494, 298, 108]}, "c": {"300 K": [451, 253, 59, -5], "600 K": [512, 331, 138, 235], "900 K": [-627, 327, 356, 415]}}, "conductivity_over_relaxation_time_1e18_per_ohm_m_s": {"300 K": [0.05, 0.5, 4.9, 44], "600 K": [0.047, 0.47, 4.7, 43], "900 K": [0.058, 0.45, 4.5, 42]}, "conductivity_over_relaxation_time_by_axis_1e18_per_ohm_m_s": {"a": {"300 K": [0.013, 0.13, 1.1, 3.2], "600 K": [0.0085, 0.084, 0.76, 2.8], "900 K": [0.021, 0.061, 0.55, 2.6]}, "b": {"300 K": [0.14, 1.4, 14, 130], "600 K": [0.13, 1.3, 13, 130], "900 K": [0.15, 1.3, 13, 120]}, "c": {"300 K": [0.001, 0.0093, 0.05, 0.038], "600 K": [0.00038, 0.0036, 0.027, 0.067], "900 K": [0.0038, 0.0029, 0.023, 0.24]}}, "undoped_seebeck_coefficient_microvolt_per_K": {"600 K": -89, "900 K": -32}, "undoped_seebeck_coefficient_with_scattering_by_density_of_states_microvolt_per_K": {"600 K": -635, "900 K": -403}, "undoped_seebeck_coefficient_by_axis_microvolt_per_K": {"a": {"600 K": -772, "900 K": -576}, "b": {"600 K": 655, "900 K": 503}, "c": {"600 K": -866, "900 K": -626}}, "undoped_conductivity_over_relaxation_time_1e18_per_ohm_m_s": {"600 K": 0.0012, "900 K": 0.038}, "undoped_conductivity_over_relaxation_time_by_axis_1e18_per_ohm_m_s": {"a": {"600 K": 0.0015, "900 K": 0.045}, "b": {"600 K": 0.0017, "900 K": 0.058}, "c": {"600 K": 0.00035, "900 K": 0.011}}, "undoped_carriers_of_each_sign_per_cm3": {"600 K": 1e+16, "900 K": 3.6e+17}, "fermi_level_below_the_valence_band_top_eV": {"300 K": [-0.1, -0.04, 0.04, 0.21], "600 K": [-0.26, -0.14, -0.01, 0.2], "900 K": [-0.43, -0.26, -0.07, 0.19]}, "conductivity_mass_in_electron_masses": {"300 K": [0.56, 0.56, 0.58, 0.64], "600 K": [0.6, 0.6, 0.6, 0.65], "900 K": [0.62, 0.62, 0.63, 0.67]}, "seebeck_mass_in_electron_masses": {"300 K": [1.6, 1.6, 1.6, 1.8], "600 K": [1.6, 1.6, 1.6, 1.5], "900 K": [1.5, 1.5, 1.5, 1.3]}, "highest_power_factor_over_relaxation_time_1e10_W_per_m_K2_s": {"300 K": 15, "600 K": 39, "900 K": 58}, "doping_at_that_power_factor_per_cm3": {"300 K": 2e+20, "600 K": 4e+20, "900 K": 5e+20}, "seebeck_coefficient_at_that_power_factor_microvolt_per_K": {"300 K": 143, "600 K": 147, "900 K": 166}, "gap_of_these_bands_eV": 0.9}, "structure": {"cell": {"a": 4.659, "b": 4.799, "c": 14.994}, "sites": [["Ca", "2a", 0, 0, 0], ["Ca", "4j", 0.5, 0, 0.1734], ["La", "2c", 0.5, 0.5, 0], ["P", "4j", 0.5, 0, 0.3631], ["N", "2b", 0, 0.5, 0.5]], "relaxed_in": "r²SCAN", "starting_structure": "a calculated one from the Alexandria database"}, "ground_state": {"method": "r²SCAN", "program": "dft", "energy_above_hull_meV_per_atom": 60, "magnetic_order": "none"}, "notes_on_the_results": {"notes": ["The undoped crystal's own electrons and holes change the coefficient by 10 μV/K or more up to 10¹⁸ per cm³ at 900 K, and the second set's often at heavier doping and lower temperature too. Those values hang on the gap, and on giving electrons and holes the same relaxation time. r²SCAN usually makes a gap too narrow. HSE06 gives these bands a gap of 1.41 eV.", "The bands have a gap of 0.90 eV, against a gap of 0.90 eV without spin–orbit coupling. r²SCAN puts empty f bands too low and filled ones too high, so these results would be unreliable if the narrow f bands of La lay near a band edge, which this calculation doesn't tell.", "Within 0.3 eV of their top, the valence bands have maxima at Γ (one valley).", "The undoped values hang on the gap, and the coefficient above all on the assumption that electrons and holes have the same relaxation time. At 600 K they hold only for a perfect crystal, since a real one's defects can outnumber so few carriers. At 300 K the gap is too wide for the sums to give them.", "The values without an axis are for grains of all orientations side by side. It can conduct under 5% as well along a and along c as it does at best, so the coefficient there is of little use, and a few carriers of the other sign can set it.", "The remaining notes are on the crystal's structure and ground state.", "At its size, the gap in r²SCAN is typically 20 to 40% too narrow, by our tests, and can be under half the real one."]}, "run_times": {"this_property": ["r²SCAN+SOC single point with band energies, 4 runs (7 atoms, 144 k-points): from 6 s (bands at 48 k-points) to 15 s (bands at 189 k-points) on 16 vCPUs, summing to 44 s.", "BoltzTraP2, band interpolation and Boltzmann transport (7 atoms, 9 bands, 322 irreducible k-points): 12 s on 4 vCPUs (Intel Xeon).", "BoltzTraP2, band interpolation and search for valleys (7 atoms, 9 bands, 322 irreducible k-points): 8 s on 4 vCPUs (Intel Xeon).", "Together these used 13 vCPU-minutes."]}}